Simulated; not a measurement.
{"what": "The least recoil energy that knocks HfS off a surface, as in sputtering and in the ion step of plasma atomic layer etching", "surface": "bare monoclinic HfO₂(-111), then modified (O replaced by S: 9 in the cell, or 6.9 per nm²)", "kick": "It's given to the group HfS, led by its Hf, with ligands that it shared with its neighbours, along the outward normal. All its atoms get the same velocity, whereas a real collision usually hits one. Of a recoil of the Hf alone, only 85% would be the motion of the group as a whole, so its threshold could be quite different.", "series": "Other records change the material, its ending, the modifier, its coverage, the kicked atoms or the angle.", "method": "Born–Oppenheimer molecular dynamics in plane-wave PAW DFT, with r²SCAN in VASP, a cutoff of 400 eV and no dipole correction. It has Γ alone, Gaussian smearing of 0.08 eV, whose free energy it follows, and the PAW files Hf_pv, O and S.", "search": "The kicked atoms are given one common velocity, and the rest start still, at 0 K. Velocity Verlet moves them on VASP's forces, with no thermostat and a time step that keeps each move under about 0.1 Å. As bonds stretch, the electrons are solved again from spin-polarised starts, and a lower state is taken. A trial near the threshold then goes back to about where that state became the lower. The energy that it still gains is added to the outward motion of the kicked atoms and their ligands. A trial ends once the leading atom has turned back, or has come clear, with whatever it carries, by 2.5 Å more than the covalent radii's sum and at least 4 Å, or by 0.8 Å less once it's over the whole slab and pulled by under 0.2 eV/Å. One that does neither in 1.6 ps or 700 steps, or that nears the slab's next image, counts as not leaving. One that is clear counts as leaving if it has energy to spare. That is its kinetic energy along the normal, less the binding that remains and the numerical drift of the total energy, of which a hot molecule, or one with atoms that weren't kicked, is charged only its rise's share. The binding comes from the slab and the fragment calculated apart, each neutral and as it stands. Kicks are tried until one that takes it off and one that doesn't lie within 6%. That assumes that a stronger kick never does less, which can fail where the atom runs into others or can take them with it. Where that seemed likely, a weaker kick was tried too.", "limits": "This is one site and one direction, and counts only the first flight. What leaves is taken to be neutral, and the electrons stay in their lowest state that was found. Their total spin is free to change, which a real flight may be too quick for, and would then cost more. There are no vibrations, which would spread the threshold, and no spin–orbit coupling, which would lower it for a heavy open-shell atom. It isn't the ion energy at which sputtering begins, since an ion passes on only part of its energy, and that has to be turned outwards.", "check_against_measurements": "Three thresholds in r²SCAN were checked against electron-beam damage. A threshold's largest part is the energy to free an atom, which was checked by 24 elements' cohesive energies, without zero-point or spin–orbit terms. In r²SCAN those are a mean of 0.36 eV (6%) off, and the differences between elements 0.51 eV (25%), of which 94% have the right sign. The three thresholds meet the marks that were set beforehand, and those differences miss theirs, of 20%. Neither check has a surface of this sort, so it's unchecked.", "slab": "Hf₃₆O₆₃S₉, over 131 Å². The slab was cut from the bulk crystal, with 3 trilayers, of which the lowest is held. Its back is bare and relaxed. The modified layer is the lowest, in r²SCAN+rVV10 in our DFT code, of those that learned potentials proposed after 13,783 trial structures. A plasma leaves a layer that is less ordered, and often thicker. Its lattice is r²SCAN+rVV10's, from our DFT code. Its free atoms were relaxed in r²SCAN in VASP, to a largest force of 0.03 eV/Å.", "threshold_in_r²SCAN": {"eV": 16.2, "between_eV": [15.49, 16.34], "found": "where the spare energy vanishes, by interpolation", "the_Hf_leaves_just_above_it_as": "HfS₃"}, "the_kicked_atoms": {"about": "In r²SCAN, before the kick. Bonds are judged by distance, up to 1.25 times the covalent radii's sum, but none is counted between a compound's cations, and only one for an H on a non-metal. Bader's charges scatter by about 0.1 e between like atoms.", "kicked_mass_Da": 210.6, "depth_of_the_Hf_under_the_highest_atom_Å": 1.21, "bonds_to_the_rest_Å": {"Hf–S": [2.4, 2.45, 2.54, 2.57], "S–Hf": [2.44]}, "bonds_within_the_group_Å": {"Hf–S": [2.39]}, "Bader_charges_e": {"the_kicked_Hf": 2.11, "the_whole_group": 1.08, "mean_of_the_atoms_that_hold_it": {"Hf": 2.38, "S": -1.16}}, "the_slab's_gap_on_these_k_points_eV": 3.04}, "frozen_removal_energy": {"about": "The energy to take the kicked atoms far away with every atom frozen, theirs and the slab's, as single points on the r²SCAN structure. The slab and the free atoms are each neutral, and each the lowest that a few starting spins led to. The other methods start from r²SCAN's electronic states, and only rVV10 has long-range dispersion. Nothing relaxes, so it's more than a desorption energy.", "eV": {"r²SCAN": 12.96, "r²SCAN+rVV10": 13.38, "PBEsol": 12.97, "RPBE": 11.13, "HSE06": 12.83}, "the_methods": "agree that it costs energy", "spread_eV": 2.26, "spread_%_of_r²SCAN's": 17.4, "moments_in_r²SCAN_μB": {"free HfS": 0, "the slab that is left": 2.0}}, "trials_in_r²SCAN": [{"kick_eV": 15.49, "outcome": "HfS₃ comes clear, but would fall back", "after_fs": 477, "steps_calculated": 171, "highest_rise_of_the_group's_centre_Å": 5.87, "kinetic_energy_along_the_normal_eV": 0.08, "binding_that_remains_eV": 1.22, "spare_eV": -1.2, "gained_by_changes_of_spin_state_eV": 0.03, "drift_of_the_total_energy_%_of_the_kick": 1.0}, {"kick_eV": 16.34, "outcome": "HfS₃ leaves", "after_fs": 378, "steps_calculated": 139, "highest_rise_of_the_group's_centre_Å": 6.2, "kinetic_energy_along_the_normal_eV": 1.07, "binding_that_remains_eV": 0.7, "spare_eV": 0.32, "gained_by_changes_of_spin_state_eV": 0.02, "drift_of_the_total_energy_%_of_the_kick": 0.7}, {"kick_eV": 18.45, "outcome": "HfS₃ leaves", "after_fs": 233, "steps_calculated": 92, "highest_rise_of_the_group's_centre_Å": 5.81, "kinetic_energy_along_the_normal_eV": 3.67, "binding_that_remains_eV": 0.39, "spare_eV": 3.2, "gained_by_changes_of_spin_state_eV": 0.04, "drift_of_the_total_energy_%_of_the_kick": 0.6}], "the_slowest_flight_that_left": {"about": "In r²SCAN, after the kick of 16.34 eV. The rise, the kinetic energy and the pull are along the normal, for the centre of mass of the kicked atoms with any ligands that hung on them, less any that have broken away. Their moment is that within the PAW spheres, which hold only part of it.", "columns": ["fs", "rise_Å", "kinetic_energy_eV", "the_cell's_potential_energy_eV", "pull_back_eV_per_Å", "moment_μB"], "rows": [[14.63, 0.56, 14.74, 1.45, 4.22, 0.0], [29.33, 1.08, 12.76, 2.84, 3.32, 0.0], [44.66, 1.58, 11.21, 4.29, 2.88, 0.0], [58.15, 2.0, 9.99, 5.43, 2.95, 0.0], [75.43, 2.51, 8.38, 6.44, 3.62, 0.0], [96.43, 3.05, 6.1, 7.64, 4.74, 0.0], [120.43, 3.55, 3.73, 10.0, 4.14, 0.0], [147.43, 4.0, 2.6, 11.67, 1.95, 0.06], [183.43, 4.5, 1.72, 11.58, 1.84, 0.01], [234.12, 5.0, 0.6, 11.84, 0.37, 0.24], [297.11, 5.51, 0.63, 12.67, 0.69, 0.17], [360.11, 6.02, 1.11, 12.46, -0.21, 0.3]], "hardest_pull_eV_per_Å": 4.88, "at_a_rise_of_Å": 3.25, "as_HfS₃_comes_clear": {"angle_from_the_normal_deg": 29, "kinetic_energy_of_its_sideways_motion_eV": 0.32, "kinetic_energy_of_its_rotation_and_vibration_eV": 1.1, "kinetic_energy_of_the_slab_eV": 1.2, "largest_move_of_an_atom_of_the_slab_Å": 0.89}}, "tests_of_the_method": {"The frozen removal energy in r²SCAN on a shifted 2×2 mesh": {"eV": 12.96, "difference_eV": 0.0, "difference_%": 0.0}}, "structure": {"about": "In Å, with atoms counted from 0.", "cell": [[11.87, 0.0, 0.0], [-4.945, 11.033, 0.0], [0.0, 0.0, 24.0]], "symbols": ["O", "O", "O", "O", "O", "O", "O", "O", "O", "Hf", "Hf", "Hf", "O", "O", "O", "Hf", "Hf", "Hf", "Hf", "Hf", "Hf", "O", "O", "O", "Hf", "Hf", "Hf", "O", "O", "O", "O", "O", "O", "O", "O", "O", "O", "O", "O", "O", "O", "O", "O", "O", "O", "Hf", "Hf", "Hf", "O", "O", "O", "Hf", "Hf", "Hf", "Hf", "Hf", "Hf", "O", "O", "O", "Hf", "Hf", "Hf", "O", "O", "O", "O", "O", "O", "O", "O", "O", "O", "O", "O", "O", "O", "O", "O", "Hf", "Hf", "Hf", "O", "O", "Hf", "Hf", "Hf", "Hf", "Hf", "Hf", "O", "O", "O", "Hf", "Hf", "Hf", "O", "O", "S", "O", "S", "S", "S", "S", "S", "S", "S", "S"], "positions": [[-3.286, 10.529, 2.0], [2.319, 6.852, 2.0], [7.924, 3.174, 2.0], [4.985, 4.093, 2.448], [10.59, 0.416, 2.448], [-0.62, 7.771, 2.448], [4.385, 0.5, 2.553], [5.045, 7.855, 2.553], [-1.22, 4.177, 2.553], [-1.768, 9.662, 2.904], [3.837, 5.984, 2.904], [9.442, 2.306, 2.904], [2.559, 4.306, 2.949], [8.164, 0.628, 2.949], [-3.046, 7.983, 2.949], [3.79, 2.556, 3.16], [4.451, 9.911, 3.16], [-1.815, 6.234, 3.16], [0.645, 3.773, 3.445], [6.25, 0.095, 3.445], [6.91, 7.45, 3.445], [1.771, 1.988, 3.136], [2.431, 9.343, 3.136], [8.036, 5.665, 3.136], [0.579, 0.316, 3.425], [1.239, 7.671, 3.425], [6.844, 3.994, 3.425], [5.826, 2.098, 3.943], [6.486, 9.454, 3.943], [0.221, 5.776, 3.943], [0.09, 9.564, 4.154], [5.695, 5.886, 4.154], [-0.571, 2.208, 4.154], [-2.697, 10.416, 4.492], [2.908, 6.738, 4.492], [8.513, 3.06, 4.492], [3.706, 2.838, 5.142], [4.425, 10.251, 5.12], [-1.91, 6.536, 5.113], [1.0, 3.744, 5.484], [6.603, 0.211, 5.469], [7.278, 7.513, 5.504], [0.263, 0.278, 5.735], [0.822, 7.608, 5.672], [6.499, 3.937, 5.749], [5.471, 2.03, 6.031], [6.127, 9.365, 6.034], [-0.122, 5.68, 6.038], [4.278, 0.38, 6.422], [4.886, 7.766, 6.325], [-1.391, 4.081, 6.309], [0.424, 9.561, 6.194], [5.964, 5.926, 6.317], [-0.303, 2.213, 6.271], [-2.647, 10.841, 6.49], [2.862, 7.19, 6.455], [8.535, 3.48, 6.476], [-1.569, 9.035, 6.502], [4.055, 5.357, 6.525], [9.628, 1.662, 6.525], [2.759, 3.834, 6.754], [8.375, 0.012, 6.768], [-2.815, 7.446, 6.715], [1.788, 1.811, 7.145], [2.431, 9.216, 6.76], [8.021, 5.496, 7.104], [1.644, 5.575, 6.997], [7.21, 1.873, 7.272], [-3.981, 9.289, 7.235], [4.522, 2.955, 7.611], [5.207, 10.264, 7.626], [-1.118, 6.612, 7.588], [5.928, 6.181, 8.44], [-0.288, 2.559, 8.382], [-2.445, 10.862, 8.717], [8.807, 3.454, 8.633], [2.488, 3.721, 8.893], [8.173, 0.02, 8.875], [-3.117, 7.435, 8.821], [1.438, 1.683, 9.223], [1.867, 8.735, 10.827], [7.67, 5.333, 9.274], [0.134, 0.147, 9.697], [6.487, 3.686, 9.683], [1.769, 5.06, 10.298], [7.509, 1.909, 9.348], [-3.773, 9.354, 9.352], [4.505, 3.082, 9.594], [5.092, 10.54, 9.644], [-1.197, 6.898, 9.596], [5.576, 1.303, 9.616], [6.197, 8.765, 9.623], [0.01, 5.212, 9.353], [-0.778, 10.917, 10.25], [5.282, 7.017, 10.19], [-1.274, 3.621, 9.758], [3.195, 1.663, 10.359], [-2.333, 5.354, 10.221], [2.916, 7.154, 9.093], [6.914, 6.266, 10.83], [9.399, 1.683, 11.009], [-2.231, 9.002, 11.223], [0.829, 10.514, 12.039], [0.639, 3.07, 11.343], [4.075, 4.904, 11.342], [0.295, 9.121, 8.868], [4.176, 9.047, 11.596], [0.62, 6.886, 11.719]], "held_atoms": [0, 1, 2, 3, 4, 5, 6, 7, 8, 9, 10, 11, 12, 13, 14, 15, 16, 17, 18, 19, 20, 21, 22, 23, 24, 25, 26, 27, 28, 29, 30, 31, 32, 33, 34, 35], "kicked_atoms": [80, 102], "direction_of_the_kick": [0, 0, 1], "moves_of_over_0.2_Å_by_the_end_of_the_trial_at_16.34_eV": {"O 73": [0.03, 0.26, 0.12], "Hf 80": [0.06, -0.82, 6.09], "O 83": [-0.04, 0.1, -0.22], "Hf 84": [0.22, 0.04, -0.02], "Hf 89": [-0.03, 0.23, -0.1], "O 91": [-0.08, 0.12, 0.18], "O 92": [0.14, 0.54, 0.69], "Hf 93": [-0.04, 0.0, -0.51], "Hf 95": [-0.02, 0.11, 0.22], "S 101": [0.17, 0.02, -0.13], "S 102": [1.13, -3.94, 6.81], "S 105": [0.2, -0.05, -0.03], "S 106": [-0.49, -0.2, 6.37], "S 107": [1.58, -0.75, 3.46]}}, "run_times": ["r²SCAN relaxation in VASP (108 atoms): 651 s on 32 vCPUs (Intel Xeon).", "single point in VASP (r²SCAN), 7 runs (104 to 108 atoms): 122 to 869 s each on 32 vCPUs (AMD EPYC, Intel Xeon).", "single points of a free atom or molecule in VASP, in several spin states (r²SCAN), 4 runs (2 to 4 atoms): 93 to 742 s each on 16 vCPUs (AMD EPYC).", "a leg of a r²SCAN trajectory in VASP, 14 runs (108 atoms): 1,600 to 5,628 s each on 32 vCPUs (AMD EPYC, Intel Xeon).", "single points in VASP (r²SCAN, r²SCAN+rVV10, PBEsol, RPBE), 2 runs (106 to 108 atoms): 177 to 465 s each on 32 vCPUs (AMD EPYC, Intel Xeon).", "single points of a free atom or molecule in VASP, in several spin states (r²SCAN, r²SCAN+rVV10, PBEsol, RPBE) (2 atoms): 212 s on 16 vCPUs (AMD EPYC).", "r²SCAN single point in VASP, with Bader's charges by critic2 (108 atoms): 192 s on 32 vCPUs (Intel Xeon).", "single points in VASP (r²SCAN, HSE06), 2 runs (106 to 108 atoms): 1,318 to 1,852 s each on 32 vCPUs (AMD EPYC, Intel Xeon).", "single points of a free atom or molecule in VASP, in several spin states (r²SCAN, HSE06) (2 atoms): 334 s on 16 vCPUs (Intel Xeon)."]}